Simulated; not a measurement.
{"title": "GeCl₃* + H* → GeCl₂* + HCl(g), at neighbouring atoms of two dimers in one row (Si–GeCl₃ and Si–H) on otherwise H-covered Si(001)-2×1", "sort": "elimination from an adsorbed fragment", "process": "epitaxy on Si from the vapour, or its doping, pretreatment or contamination", "equation": "GeCl₃* + H* → GeCl₂* + HCl(g)", "surface": "H-covered Si(001)-2×1: rows of dimers, eight to a cell. Each dangling bond bears H, except at the reacting site. The site is neighbouring atoms of two dimers in one row (Si and Si), of which the first bears GeCl₃ and the second H. In the equation, * marks a group on the surface.", "series": [{"series": "elimination from an adsorbed fragment, as the reaction changes (crystal: Si; face: (001)-2×1; cover of the other sites: H; site: neighbouring atoms of two dimers in one row)", "what_changes": "the reaction", "here": "GeCl₃* + H* → GeCl₂* + HCl(g), at neighbouring atoms of two dimers in one row (Si–GeCl₃ and Si–H)"}, {"series": "elimination from an adsorbed fragment, as the site changes (reaction: GeCl₃* + H* → GeCl₂* + HCl(g); crystal: Si; face: (001)-2×1; cover of the other sites: H)", "what_changes": "the site", "here": "at neighbouring atoms of two dimers in one row (Si–GeCl₃ and Si–H)"}, {"series": "elimination from an adsorbed fragment, as the crystal changes (reaction: GeCl₃* + H* → GeCl₂* + HCl(g); face: (001)-2×1; cover of the other sites: H; site: neighbouring atoms of two dimers in one row)", "what_changes": "the crystal", "here": "Si, at neighbouring atoms of two dimers in one row (Si–GeCl₃ and Si–H)"}, {"series": "elimination from an adsorbed fragment, as the site's atoms change (reaction: GeCl₃* + H* → GeCl₂* + HCl(g); crystal: Si; face: (001)-2×1; cover of the other sites: H; site: neighbouring atoms of two dimers in one row)", "what_changes": "the site's atoms", "here": "at neighbouring atoms of two dimers in one row (Si–GeCl₃ and Si–H)"}], "method": {"slab": "The slab has 7 atomic layers, and was built at the bulk's r²SCAN+rVV10 lattice constants. Its lowest two layers are held, as is the underside's ending of H. The top's reconstruction and cover were chosen, and weren't tested against others. For this record DFT relaxed all but the 64 held atoms of the slab's 163 (GeSi₁₁₂H₄₇Cl₃), in a periodic cell of 15.37 by 15.37 Å at 90° (2.36 nm²) that is 25 Å high. Any DFT that went into making the slab beforehand, as for its lattice constants, was done in our DFT code, another plane-wave PAW code.", "dft": "Plane-wave PAW DFT in VASP 6.6.1, with a cutoff of 500 eV, the single k-point (0.25, 0.25), Gaussian smearing of 0.02 eV and a dipole correction. Each gas is one molecule in a box, at the same cutoff. The PAW datasets are VASP's Cl_h, Ge_d, H_GW and Si, whose projectors are applied in real space on slabs. Structures were converged on r²SCAN+rVV10's own forces, to 0.03 eV/Å unless a doubt says otherwise, by our optimiser, in which a learned potential only chooses the next point, or for some of this step's minima by a preconditioned L-BFGS on DFT's forces alone. Each energy is then a single point from a fresh start, with its total moment held at a whole number. Where a closed shell on a slab had orbitals that polarise easily, or a narrow gap, a start with opposed moments was tried too, and a triplet if that won, if the gap was narrow or, in r²SCAN+rVV10, if one atom had filled and empty levels close together. A molecule with a small gap was tried at other total moments. Other methods began from r²SCAN+rVV10's moments, and on a slab kept an open shell's total. The lowest state is given, and that search can miss a lower one. The values in HSE06-D3(BJ), rev-vdW-DF2 and RPBE are such single points on r²SCAN+rVV10's structures, and not those methods' own minima or saddles. RPBE has no dispersion term, so can put a state that dispersion binds, as it does a large adsorbed molecule, far too high. The values on a finer k-mesh are single points on the same structures. Short launches in RPBE start each run, seed its spins, and print the charges of r²SCAN+rVV10's orbitals, which they then hold still. Their energies and forces, of which VASP can warn, aren't used.", "search": "Paths were searched with the potential PET-MAD (PET-MAD-S 1.6, learned from r²SCAN without spin), with D3(BJ) added. From 6 choices of reacting atoms it relaxed 95 poses with the bonds half made, tried to climb from 12 of them to saddles, and drove the bonds from 10 other starts, and found 8 paths, repeats included. The choices were of these sorts: the group's Cl leaves with the other site's H; the group's Cl leaves with the other site's H, and its Ge atom bonds to that site. 2 of the lowest paths were then tried in DFT. A path, or another reaction altogether, may exist."}, "known_errors": ["This sort of step hasn't been checked against measurements. Where 17 of our saddles' energies from the gas were set against experiments, mostly for small molecules on silicon and metals, r²SCAN+rVV10 was off by 0.38 eV on average (70% of their mean size), and too low in 16. On the same structures the error was 0.30 eV (55%) in rev-vdW-DF2, 0.28 eV (51%) in RPBE. These checks, and any counts of repeated searches, are from calculations in our DFT code, another code. On our DFT code's structures for 81 cases, VASP's barriers and energies differed from that code's by a mean 0.016 eV in r²SCAN+rVV10 (1.4% of their mean size), by 0.009 eV or less in HSE06-D3(BJ) and RPBE (under 1%), and by 0.031 eV in rev-vdW-DF2 (3%). In the 38 quickest of 64 cases that were repeated whole, r²SCAN+rVV10's values differed by a median 0.013 eV (1%). But three of those searches ended with another path or site, and had values up to fourfold, or 1.5 eV, apart.", "In 94 random steps of this kind, a second search with two to four times the tries found a path more than 0.1 eV lower, or one with no barrier, in 6, where barriers averaged 1.0 eV. Six slower ones hadn't ended, and neither search can find a mechanism that wasn't among its routes.", "In our DFT code, a finer k-mesh moved barriers and reaction energies by under 0.01 eV on average (under 1%), and by 0.17 eV at most.", "Energies are electronic ones, extrapolated to no smearing, with no zero-point, thermal or entropy terms and no spin–orbit coupling. They hold for this slab and coverage, and the slab's size wasn't varied for this case."], "doubts": ["Some of these results are doubtful; see the notes after them."], "reacting_bonds": {"where_the_product's_search_began": "the group's Cl leaves with the other site's H", "bonds_to_form": ["Cl163–H159"], "bonds_to_break": ["Ge160–Cl163", "Si15–H159"]}, "outcome": "No path for this step was found, so the barrier is unknown. One search ended thus: “The search hadn't ended after 129 DFT calculations.” The product is the lowest that a separate search with the potential found, relaxed by DFT.", "values": [{"quantity": "barrier", "definition": "No path was found.", "eV": null}, {"quantity": "reaction energy", "definition": "The energy of the products apart less that of the surface before the step. It's negative where the step releases energy.", "eV": null}], "notes": ["HSE06-D3(BJ)'s exact exchange is on VASP's coarser grid (PRECFOCK = Fast). "], "states": {"about": "All of these are r²SCAN+rVV10's, unless a key names another method. An atom's number is its place in the cell, and a bonded neighbour is any atom within about 1.3 times the sum of the covalent radii, which at a saddle can be a mere contact. Energies count from the surface before the step, with any arriving gas far away. Stiff vibrations are the harmonic ones above 1300 cm⁻¹, of the atoms around the reacting bonds alone. A slab's gap and edges are those of the whole thin slab at its k-points, surface states and underside included, so they aren't the material's own. Those points omit Γ, so they can overstate even the slab's gap, and serve only to compare states. Where a molecule has no bound empty level, its LUMO is a state of its box. The dipole is the whole cell's, and is positive where its positive end is on top. Bader's charges are left out where their basins were doubtful, and on a slab with covalent bonds between like atoms, where their signs can mislead. Hirshfeld's are on another scale, and are usually several times smaller. ", "in_order": [{"state": "the surface before the step", "is": "a minimum", "energy_eV": 0.0, "lengths_Å": {"Cl163–H159": 3.0, "Ge160–Cl163": 2.17, "Si15–H159": 1.49}, "stiff_vibrations_per_cm": [2160, 2186], "bonded_neighbours_Å": {"Si15": "H159 1.49, Si31 2.35, Si27 2.36, Si16 2.40", "H159": "Si15 1.49", "Ge160": "Cl162 2.15, Cl163 2.17, Cl161 2.17, Si11 2.39", "Cl163": "Ge160 2.17"}, "hirshfeld_charges_e": {"Si15": 0.07, "H159": -0.07, "Ge160": 0.3, "Cl163": -0.11}, "gap_eV": {"r²SCAN+rVV10": 1.95, "HSE06-D3(BJ)": 2.39}, "band_edges_from_the_vacuum_eV": {"r²SCAN+rVV10": {"highest_filled": -5.7, "lowest_empty": -3.75}, "HSE06-D3(BJ)": {"highest_filled": -5.95, "lowest_empty": -3.56}}, "dipole_e_Å": -0.21}, {"state": "the surface after the step", "is": "a minimum", "stiff_vibrations_per_cm": [2166], "bonded_neighbours_Å": {"Si15": "Cl162 2.14, Si27 2.34, Si31 2.36, Si16 2.41", "Ge160": "Cl161 2.21, Si11 2.51"}, "hirshfeld_charges_e": {"Si15": 0.1, "Ge160": 0.19}, "gap_eV": {"r²SCAN+rVV10": 1.88, "HSE06-D3(BJ)": 2.33}, "band_edges_from_the_vacuum_eV": {"r²SCAN+rVV10": {"highest_filled": -5.56, "lowest_empty": -3.68}, "HSE06-D3(BJ)": {"highest_filled": -5.82, "lowest_empty": -3.49}}, "dipole_e_Å": -0.12, "other_bonds_since_the_reactants": "Si15–Cl162 formed, and Ge160–Cl162 parted"}, {"state": "the leaving gas", "is": "a molecule of HCl", "lengths_Å": {"Cl163–H159": 1.28}, "stiff_vibrations_per_cm": [2973], "bonded_neighbours_Å": {"H159": "Cl163 1.28", "Cl163": "H159 1.28"}, "hirshfeld_charges_e": {"H159": 0.11, "Cl163": -0.11}, "homo_lumo_gap_eV": {"r²SCAN+rVV10": 7.8, "HSE06-D3(BJ)": 8.31}}]}, "structures": {"about": "Positions in Å of the reacting groups and the atoms that hold them, with the vacuum along +z. The slab is periodic in its plane, so two bonded atoms may be printed a cell apart. The minima and saddles are r²SCAN+rVV10's.", "the surface before the step": "Si11 8.42 7.69 14.89; Si15 8.42 11.55 14.98; Si16 10.82 11.54 14.98; Si27 7.79 9.64 13.75; Si31 7.80 13.46 13.75; H159 7.90 11.57 16.38; Ge160 7.33 7.69 17.01; Cl161 6.00 5.99 17.24; Cl162 8.60 7.69 18.74; Cl163 6.01 9.40 17.24", "the surface after the step": "Si11 8.40 7.74 15.04; Si15 8.42 11.47 14.87; Si16 10.82 11.52 14.97; Si27 7.82 9.56 13.65; Si31 7.78 13.46 13.78; Ge160 7.23 8.32 17.18; Cl161 8.98 8.14 18.51; Cl162 7.59 11.14 16.82"}, "notes_on_the_results": {"doubts": ["By the surface after the step, Ge160–Cl162 parted too. The equation doesn't show that, and the energies include it."]}, "run_times": ["relaxations with the learned potential PET-MAD and D3(BJ) (163 atoms): 51 s on 8 vCPUs (AMD EPYC).", "search for the step's paths with the learned potential PET-MAD and D3(BJ) (163 atoms): 4,223 s on 16 vCPUs (AMD EPYC).", "r²SCAN+rVV10 relaxation in VASP, with the learned potential PET-MAD choosing the steps, 2 runs (161 to 163 atoms): 1,313 to 3,325 s each on 32 vCPUs (AMD EPYC).", "r²SCAN+rVV10 single point in VASP, after a rough start in RPBE, 7 runs (161 to 163 atoms): 628 to 12,587 s each on 32 vCPUs (AMD EPYC, Intel Xeon).", "r²SCAN+rVV10 search for saddles and their ends in VASP, with the learned potential PET-MAD choosing the steps (163 atoms): 86,468 s on 32 vCPUs (Intel Xeon).", "search for the lowest product with the learned potential PET-MAD and D3(BJ) (163 atoms): 206 s on 16 vCPUs (Intel Xeon).", "r²SCAN+rVV10 relaxation of a molecule in VASP, with the learned potential PET-MAD choosing the steps (2 atoms): 60 s on 8 vCPUs (AMD EPYC).", "r²SCAN+rVV10 single point of a molecule in VASP, after a rough start in RPBE, 2 runs (2 atoms): 37 to 202 s each on 8 vCPUs (AMD EPYC, Intel Xeon).", "rev-vdW-DF2 single point of a molecule in VASP, after a rough start in RPBE (2 atoms): 47 s on 8 vCPUs (AMD EPYC).", "RPBE single point of a molecule in VASP, after a rough start in RPBE (2 atoms): 16 s on 8 vCPUs (Intel Xeon).", "HSE06-D3(BJ) single point of a molecule in VASP, after a rough start in RPBE (2 atoms): 22 s on 8 vCPUs (Intel Xeon).", "rev-vdW-DF2 single point in VASP, after a rough start in RPBE, 2 runs (161 to 163 atoms): 474 to 526 s each on 16 vCPUs (AMD EPYC, Intel Xeon).", "RPBE single point in VASP, after a rough start in RPBE, 2 runs (161 to 163 atoms): 271 to 305 s each on 16 vCPUs (AMD EPYC, Intel Xeon).", "HSE06-D3(BJ) single point in VASP, after a rough start in RPBE, 2 runs (161 to 163 atoms): 2,023 to 3,000 s each on 32 vCPUs (AMD EPYC).", "a run of VASP that needed more memory (161 atoms): 2,380 s on 32 vCPUs (Intel Xeon).", "r²SCAN+rVV10 force constants by finite differences in VASP, 2 runs (161 to 163 atoms): 9,026 to 10,521 s each on 32 vCPUs (AMD EPYC).", "r²SCAN+rVV10 force constants by finite differences in VASP (2 atoms): 210 s on 8 vCPUs (Intel Xeon).", "r²SCAN+rVV10 relaxation in VASP, by a preconditioned L-BFGS, 2 runs (161 atoms): 1,680 to 1,813 s each on 32 vCPUs (AMD EPYC)."]}